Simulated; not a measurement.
{"title": "First ligand exchange, on Si(100)-(2×1), with one OH and one H on each dimer, and every OH on the same side of the row: Ti(NMe₂)₄ binds at O–H and loses NMe₂ as HNMe₂", "sort": "first ligand exchange", "process": "Steps of this sort occur in a precursor's half-cycle of atomic layer deposition. These molecules and this surface are one of many combinations that were calculated for comparison, and need not be a working process.", "equation": "O–H* + Ti(NMe₂)₄ → O–Ti(NMe₂)₃* + HNMe₂", "notation": "A star marks what is bound to the surface. NMe₂ is dimethylamido.", "surface": "Si(100)-(2×1), with one OH and one H on each dimer, and every OH on the same side of the row", "molecules": ["Ti(NMe₂)₄, tetrakis(dimethylamido)titanium (TDMAT)", "HNMe₂, dimethylamine"], "series": [{"series": "on several surfaces: Ti(NMe₂)₄ binds at X–H and loses NMe₂ as HNMe₂", "what_changes": "the surface", "here": "Si(100)-(2×1), with one OH and one H on each dimer, and every OH on the same side of the row"}, {"series": "on Si(100)-(2×1), with one OH and one H on each dimer, and every OH on the same side of the row: M(NMe₂)₄ binds at O–H and loses NMe₂ as HNMe₂", "what_changes": "the central atom M", "here": "Ti"}, {"series": "on Si(100)-(2×1), with one OH and one H on each dimer, and every OH on the same side of the row: TiL₄ binds at O–H and loses L as HL", "what_changes": "the ligand L", "here": "NMe₂"}, {"series": "on Si(100)-(2×1), with one OH and one H on each dimer, and every OH on the same side of the row: Ti(NMe₂)₄ loses one NMe₂ after another, the first as it arrives from the gas", "what_changes": "the number of ligands already lost", "here": 0}], "method": {"slab": "The slab was cut from the bulk crystal, with 7 atomic layers and an H-capped back. The lowest 2 layers and their H are held. The best arrangements from annealing with the learned potential PET-MAD-S were at most 0.01 eV lower in DFT. The cell has r²SCAN+rVV10's own lattice constants. For this record DFT relaxed all but the 32 held atoms of the slab's 84 (Si₅₆H₂₄O₄), in a periodic cell of 10.87 by 10.87 Å at 90° (1.18 nm²) that is 30 Å high. Any DFT that went into making the slab beforehand, as for its lattice constants, was done in our DFT code, another plane-wave PAW code.", "dft": "Plane-wave PAW DFT in VASP 6.6.1, with a cutoff of 500 eV, a 2×2 mesh of k-points shifted from Γ by 0.5 and 0.5 of a step, Gaussian smearing of 0.01 eV and a dipole correction. Each gas is one molecule in a box, at the same cutoff. The PAW datasets are VASP's C_GW_new, H_GW, N_GW_new, O_GW_new, Si and Ti_sv_GW, whose projectors are applied in real space on slabs. Structures were converged on r²SCAN+rVV10's own forces, to 0.03 eV/Å unless a doubt says otherwise, by our optimiser, in which a learned potential only chooses the next point. Each energy is then a single point from a fresh start, with its total moment held at a whole number. Where a closed shell on a slab had orbitals that polarise easily, or a narrow gap, a start with opposed moments was tried too, and a triplet if that won, if the gap was narrow or, in r²SCAN+rVV10, if one atom had filled and empty levels close together. A molecule with a small gap was tried at other total moments. Other methods began from r²SCAN+rVV10's moments, and on a slab kept an open shell's total. The lowest state is given, and that search can miss a lower one. The values in HSE06-D3(BJ), rev-vdW-DF2 and RPBE are such single points on r²SCAN+rVV10's structures, and not those methods' own minima or saddles. RPBE has no dispersion term, so can put a state that dispersion binds, as it does a large adsorbed molecule, far too high. Short launches in RPBE start each run, seed its spins, and print the charges of r²SCAN+rVV10's orbitals, which they then hold still. Their energies and forces, of which VASP can warn, aren't used.", "search": "Paths were searched with the potential PET-MAD (PET-MAD-S 1.6, learned from r²SCAN without spin), with D3(BJ) added. From 4 choices of reacting atoms it relaxed 196 poses with the bonds half made, tried to climb from 32 of them to saddles, and drove the bonds from 20 other starts, and found 43 paths, repeats included. The choices were of these sorts: at an OH bonded to one Si, with that group's own hydrogen; at an OH bonded to one Si, with that group's own hydrogen, from a start that also touches an OH bonded to one Si. A second learned potential made 137 further searches for saddles and relaxed 200 poses of the adsorbed gas. The path that is given began as the second potential's proposal. 8 of the lowest paths were then tried in DFT. The record gives one that runs downhill from the gas if there is one, and otherwise the lowest, preferring those without side reactions. Each saddle has a negative curvature in DFT, and was followed down on both sides. A lower path, or another reaction altogether, may exist. Any barrier between the gas and the path's start wasn't searched for in DFT.", "clusters": "A value “on a cluster” is the slab's in HSE06-D3(BJ), plus the named method's less HSE06-D3(BJ)'s on C8H28N4OSiTi, which is cut from each structure around the reacting atoms, with H on its 3 cut bonds. A gas is its own cluster. Those runs are PySCF's, all-electron and scalar-relativistic (X2C), with density fitting and no counterpoise correction. The functionals are in x2c-TZVPPall with added diffuse functions, and the VV10 and rVV10 terms are evaluated on densities that were converged without them. Whatever the cluster leaves out, such as most of a molecule's binding by dispersion, stays the hybrid's. As a test of the cut, the change from r²SCAN+rVV10 to HSE06-D3(BJ) in the reaction energy differs by 0.13 eV between cluster and slab, or 9% of that value. In six other cases, ωB97M-V's values on a cluster lay a mean 0.07 eV (6%) from its values on the whole slab in our DFT code, mostly binding more, and 0.19 eV (25%) for one adsorption.", "zero_point_terms": "They are harmonic, from the vibrations of 16 atoms at and around the reacting bonds, with all the others held. Each is for r²SCAN+rVV10's own states, and needn't suit a method whose value is between others. None is given for a value whose free molecule isn't wholly among those atoms. DFT's are from central differences of 0.03 Å, which soften the turning of an X–H, so that a free H₂'s or HF's reads up to about 200i cm⁻¹. "}, "known_errors": ["This sort of step missed our check against measurements. Against 4 measured apparent activation energies, of silanes with silica's OH and of water with Al–CH₃, with zero-point terms added, r²SCAN+rVV10 was off by 0.27 eV on average (31% of their mean size), and too low in 2. On the same structures the error was 0.26 eV (30%) in HSE06-D3(BJ), 0.28 eV (33%) in rev-vdW-DF2, 0.48 eV (56%) in RPBE. Of 5 differences over 0.3 eV between those cases, r²SCAN+rVV10 had the right sign in 3, and was off by 0.45 eV (55%) on average. One reference was measured in supercritical CO₂, and one is our slope through two measured rates. No barrier of a metal precursor, or on a nitride, was checked. As a rough test of energies, one molecule's ligand exchanges in r²SCAN+rVV10 released this share of a whole cycle's measured heat, which includes the film's condensation: 72% for Al₂O₃. These checks, and any counts of repeated searches, are from calculations in our DFT code, another code. On our DFT code's structures for 81 cases, VASP's barriers and energies differed from that code's by a mean 0.016 eV in r²SCAN+rVV10 (1.4% of their mean size), by 0.009 eV or less in HSE06-D3(BJ) and RPBE (under 1%), and by 0.031 eV in rev-vdW-DF2 (3%). In the 38 quickest of 64 cases that were repeated whole, r²SCAN+rVV10's values differed by a median 0.013 eV (1%). But three of those searches ended with another path or site, and had values up to fourfold, or 1.5 eV, apart.", "In 97 random steps of this kind, searched with one potential, a second search with twice the tries found a path more than 0.1 eV lower, or one with no barrier, in 16, where barriers averaged 0.9 eV. Three slower ones hadn't ended, and neither search can find a mechanism that wasn't among its routes.", "In our DFT code, a finer k-mesh moved barriers and reaction energies by under 0.01 eV on average (under 1%), and by 0.17 eV at most.", "Energies are electronic ones, extrapolated to no smearing, with no zero-point, thermal or entropy terms and no spin–orbit coupling. They hold for this slab and coverage, and the slab's size wasn't varied for this case."], "reacting_bonds": {"site_and_mechanism": "at an OH bonded to one Si, with that group's own hydrogen", "bonds_to_form": ["H84–N96", "Ti85–O83"], "bonds_to_break": ["O83–H84"], "bonds_free_to_break_or_stay": ["Ti85–N96"]}, "outcome": "One saddle was found on the path. The path's largest rise is from the path's end to the products apart.", "values": [{"quantity": "barrier", "definition": "The energy of the saddle less that of the path's start.", "eV": {"r²SCAN+rVV10": 0.0, "HSE06-D3(BJ)": 0.0, "rev-vdW-DF2": 0.0, "RPBE": 0.01, "ωB97M-V on a cluster": 0.02}, "agreement": "The slab's 3 methods with dispersion span 0.00 eV.", "zero_point_term_to_add_eV": {"r²SCAN+rVV10": -0.03}}, {"quantity": "saddle's energy from the gas", "definition": "The energy of the saddle less that of the reactants apart. It's negative where the saddle lies below the gas's level.", "eV": {"r²SCAN+rVV10": -1.01, "HSE06-D3(BJ)": -0.94, "rev-vdW-DF2": -0.92, "RPBE": 0.97, "ωB97M-V on a cluster": -0.93}, "agreement": "The slab's 3 methods with dispersion agree on the sign, and span 0.09 eV, or 9% of r²SCAN+rVV10's value. RPBE, without dispersion, has the opposite sign to r²SCAN+rVV10."}, {"quantity": "reverse barrier", "definition": "The energy of the saddle less that of the path's end.", "eV": {"r²SCAN+rVV10": 1.08, "HSE06-D3(BJ)": 1.09, "rev-vdW-DF2": 1.03, "RPBE": 0.98, "ωB97M-V on a cluster": 1.2}, "agreement": "The slab's 3 methods with dispersion span 0.06 eV, or 6% of r²SCAN+rVV10's value.", "zero_point_term_to_add_eV": {"r²SCAN+rVV10": -0.13}}, {"quantity": "largest rise", "definition": "Each method's own largest rise from one state to a later one, between the reactants and the products, among the states that it calculated. In r²SCAN+rVV10 it's from the path's end to the products apart.", "eV": {"r²SCAN+rVV10": 0.66, "HSE06-D3(BJ)": 0.49, "rev-vdW-DF2": 0.59, "RPBE": 0.97, "ωB97M-V on a cluster": 0.55}, "agreement": "The slab's 3 methods with dispersion span 0.17 eV, or 26% of r²SCAN+rVV10's value.", "zero_point_term_to_add_eV": {"r²SCAN+rVV10": -0.08}}, {"quantity": "adsorption energy", "definition": "The energy of the path's start less that of the reactants apart. It's negative where the gas binds, before it reacts. Only places near the reacting sites were searched.", "eV": {"r²SCAN+rVV10": -1.01, "HSE06-D3(BJ)": -0.94, "rev-vdW-DF2": -0.91, "RPBE": 0.95, "ωB97M-V on a cluster": -0.95}, "agreement": "The slab's 3 methods with dispersion agree on the sign, and span 0.10 eV, or 10% of r²SCAN+rVV10's value. RPBE, without dispersion, has the opposite sign to r²SCAN+rVV10."}, {"quantity": "reaction energy", "definition": "The energy of the products apart less that of the reactants apart. It's negative where the step releases energy. The surface after was relaxed from this path's end, and may not be in its lowest form.", "eV": {"r²SCAN+rVV10": -1.43, "HSE06-D3(BJ)": -1.54, "rev-vdW-DF2": -1.36, "RPBE": -0.59, "ωB97M-V on a cluster": -1.58}, "agreement": "The slab's 3 methods with dispersion agree on the sign, and span 0.18 eV, or 13% of r²SCAN+rVV10's value. RPBE, without dispersion, has the same sign as r²SCAN+rVV10."}, {"quantity": "reaction energy to the lowest product found", "definition": "The same equation's energy, to the lowest product of a separate search over sites and conformers, which a learned potential proposed and DFT relaxed. No path to that product was calculated. This case's series take this value. Its route or site, before it relaxed: at an OH bonded to one Si, with that group's own hydrogen. In it O83 is bonded to Si56 and Ti85; Ti85 is bonded to O83, N105, N114 and N87.", "eV": {"r²SCAN+rVV10": -1.54, "HSE06-D3(BJ)": -1.65, "rev-vdW-DF2": -1.47, "RPBE": -0.72}, "agreement": "The slab's 3 methods with dispersion agree on the sign, and span 0.18 eV, or 12% of r²SCAN+rVV10's value. RPBE, without dispersion, has the same sign as r²SCAN+rVV10."}, {"quantity": "reaction energy before anything leaves", "definition": "The energy of the path's end less that of the reactants apart.", "eV": {"r²SCAN+rVV10": -2.09, "HSE06-D3(BJ)": -2.03, "rev-vdW-DF2": -1.95, "RPBE": -0.01, "ωB97M-V on a cluster": -2.13}, "agreement": "The slab's 3 methods with dispersion agree on the sign, and span 0.14 eV, or 7% of r²SCAN+rVV10's value."}, {"quantity": "desorption energy of what leaves", "definition": "The energy of the products apart less that of the path's end. It includes the surface's relaxation afterwards, and no barrier to it was searched for.", "eV": {"r²SCAN+rVV10": 0.66, "HSE06-D3(BJ)": 0.49, "rev-vdW-DF2": 0.59, "RPBE": -0.58, "ωB97M-V on a cluster": 0.55}, "agreement": "The slab's 3 methods with dispersion agree on the sign, and span 0.17 eV, or 26% of r²SCAN+rVV10's value. RPBE, without dispersion, has the opposite sign to r²SCAN+rVV10.", "zero_point_term_to_add_eV": {"r²SCAN+rVV10": -0.08}}], "notes": ["No rate is given, since the barrier or the vibrations that were calculated don't support one.", "HSE06-D3(BJ)'s exact exchange is on VASP's coarser grid (PRECFOCK = Fast). "], "states": {"about": "All of these are r²SCAN+rVV10's, unless a key names another method. An atom's number is its place in the cell, and a bonded neighbour is any atom within about 1.3 times the sum of the covalent radii, which at a saddle can be a mere contact. Energies count from the surface before the step, with any arriving gas far away. An imaginary wavenumber is from DFT's curvature along a direction that the optimiser's model gave, so its size is roughly a lower limit. Stiff vibrations are the harmonic ones above 1300 cm⁻¹, of the atoms around the reacting bonds alone. A slab's gap and edges are those of the whole thin slab at its k-points, surface states and underside included, so they aren't the material's own. Those points omit Γ, so they can overstate even the slab's gap, and serve only to compare states. Where a molecule has no bound empty level, its LUMO is a state of its box. The dipole is the whole cell's, and is positive where its positive end is on top. Bader's charges are left out where their basins were doubtful, and on a slab with covalent bonds between like atoms, where their signs can mislead. Hirshfeld's are on another scale, and are usually several times smaller. ", "in_order": [{"state": "the surface before the step", "is": "a minimum", "lengths_Å": {"O83–H84": 0.96}, "stiff_vibrations_per_cm": [3787], "bonded_neighbours_Å": {"O83": "H84 0.96, Si56 1.67", "H84": "O83 0.96"}, "hirshfeld_charges_e": {"O83": -0.3, "H84": 0.17}, "gap_eV": {"r²SCAN+rVV10": 1.55, "HSE06-D3(BJ)": 1.99}, "band_edges_from_the_vacuum_eV": {"r²SCAN+rVV10": {"highest_filled": -4.93, "lowest_empty": -3.39}, "HSE06-D3(BJ)": {"highest_filled": -5.25, "lowest_empty": -3.26}}, "dipole_e_Å": 0.22}, {"state": "the arriving gas", "is": "a molecule of TiC₈H₂₄N₄", "lengths_Å": {"Ti85–N96": 1.91}, "bonded_neighbours_Å": {"Ti85": "N114 1.91, N87 1.91, N96 1.91, N105 1.91", "N96": "C95 1.44, C97 1.45, Ti85 1.91"}, "hirshfeld_charges_e": {"N96": -0.27}, "homo_lumo_gap_eV": {"r²SCAN+rVV10": 3.45, "HSE06-D3(BJ)": 4.54}}, {"state": "the path's start", "is": "a minimum", "energy_eV": -1.01, "lengths_Å": {"H84–N96": 1.63, "Ti85–O83": 2.24, "O83–H84": 1.02, "Ti85–N96": 2.1}, "bonded_neighbours_Å": {"O83": "H84 1.02, Si56 1.67, Ti85 2.24", "H84": "O83 1.02", "Ti85": "N87 1.88, N114 1.92, N105 1.98, N96 2.10, O83 2.24", "N96": "C97 1.46, C95 1.47, Ti85 2.10"}, "hirshfeld_charges_e": {"O83": -0.29, "H84": 0.08, "N96": -0.23}, "gap_eV": {"r²SCAN+rVV10": 1.55, "HSE06-D3(BJ)": 2.0}, "dipole_e_Å": 0.51}, {"state": "the saddle", "is": "a saddle", "energy_eV": -1.01, "lengths_Å": {"H84–N96": 1.52, "Ti85–O83": 2.22, "O83–H84": 1.06, "Ti85–N96": 2.12}, "angles_deg": {"O83–H84–N96": 140, "Ti85–N96–H84": 73, "H84–O83–Ti85": 76, "N96–Ti85–O83": 68}, "bonded_neighbours_Å": {"O83": "H84 1.06, Si56 1.67, Ti85 2.22", "H84": "O83 1.06", "Ti85": "N87 1.88, N114 1.92, N105 1.97, N96 2.12, O83 2.22", "N96": "C97 1.46, C95 1.47, Ti85 2.12"}, "hirshfeld_charges_e": {"O83": -0.3, "H84": 0.07, "N96": -0.22}, "gap_eV": {"r²SCAN+rVV10": 1.55, "HSE06-D3(BJ)": 2.0}, "dipole_e_Å": 0.55}, {"state": "the path's end", "is": "a minimum", "energy_eV": -2.09, "lengths_Å": {"H84–N96": 1.02, "Ti85–O83": 1.95, "O83–H84": 2.33, "Ti85–N96": 2.25}, "bonded_neighbours_Å": {"O83": "Si56 1.61, Ti85 1.95", "H84": "N96 1.02", "Ti85": "N87 1.88, N114 1.97, N105 1.97, N96 2.25, O83 1.95", "N96": "H84 1.02, C97 1.47, C95 1.47, Ti85 2.25"}, "hirshfeld_charges_e": {"O83": -0.42, "H84": 0.1, "N96": -0.14}, "gap_eV": {"r²SCAN+rVV10": 1.52, "HSE06-D3(BJ)": 1.96}, "dipole_e_Å": 0.64}, {"state": "the surface after the step", "is": "a minimum", "lengths_Å": {"Ti85–O83": 1.82}, "bonded_neighbours_Å": {"O83": "Si56 1.64, Ti85 1.82", "Ti85": "O83 1.82, N87 1.89, N114 1.90, N105 1.95"}, "hirshfeld_charges_e": {"O83": -0.4}, "gap_eV": {"r²SCAN+rVV10": 1.54, "HSE06-D3(BJ)": 1.99}, "band_edges_from_the_vacuum_eV": {"r²SCAN+rVV10": {"highest_filled": -4.33, "lowest_empty": -2.79}, "HSE06-D3(BJ)": {"highest_filled": -4.63, "lowest_empty": -2.64}}, "dipole_e_Å": 0.6}, {"state": "the leaving gas", "is": "a molecule of C₂H₇N", "lengths_Å": {"H84–N96": 1.01}, "bonded_neighbours_Å": {"H84": "N96 1.01", "N96": "H84 1.01, C97 1.45, C95 1.45"}, "hirshfeld_charges_e": {"H84": 0.1, "N96": -0.17}, "homo_lumo_gap_eV": {"r²SCAN+rVV10": 5.13, "HSE06-D3(BJ)": 5.61}}]}, "structures": {"about": "Positions in Å of the reacting groups and the atoms that hold them, with the vacuum along +z. The slab is periodic in its plane, so two bonded atoms may be printed a cell apart. The minima and saddles are r²SCAN+rVV10's.", "the path's start": "Si56 11.41 2.20 14.90; O83 11.05 2.68 16.46; H84 11.62 3.41 16.90; Ti85 10.69 2.34 18.65; C86 13.23 0.96 18.99; N87 11.80 0.83 18.79; C88 11.35 -0.54 18.91; H89 13.52 0.78 20.04; H90 13.78 0.24 18.37; H91 13.57 1.96 18.70; H92 11.85 -1.19 18.19; H93 10.27 -0.61 18.73; H94 11.55 -0.94 19.92; C95 10.73 5.29 18.03; N96 11.64 4.18 18.34; C97 12.56 4.59 19.39; H98 11.28 6.17 17.66; H99 10.02 5.00 17.25; H100 10.15 5.61 18.91; H101 13.18 5.44 19.07; H102 13.23 3.78 19.67; H103 12.02 4.90 20.30; C104 8.08 2.77 17.29; N105 8.83 1.87 18.16; C106 7.93 1.30 19.17; H107 8.72 3.19 16.52; H108 7.62 3.60 17.85; H109 7.26 2.23 16.79; H110 8.48 0.64 19.85; H111 7.45 2.08 19.77; H112 7.14 0.72 18.69; C113 9.46 3.66 20.91; N114 10.39 2.62 20.52; C115 11.02 2.02 21.67; H116 8.93 4.06 20.04; H117 8.71 3.28 21.62; H118 9.97 4.50 21.41; H119 11.68 1.21 21.37; H120 11.61 2.75 22.24; H121 10.27 1.60 22.37", "the saddle": "Si56 11.42 2.19 14.93; O83 11.08 2.65 16.50; H84 11.62 3.40 17.01; Ti85 10.60 2.30 18.63; C86 13.09 0.85 19.00; N87 11.66 0.75 18.82; C88 11.16 -0.60 19.01; H89 13.38 0.71 20.05; H90 13.61 0.08 18.41; H91 13.46 1.82 18.67; H92 11.64 -1.29 18.31; H93 10.08 -0.64 18.83; H94 11.35 -0.97 20.03; C95 10.71 5.27 18.05; N96 11.60 4.14 18.33; C97 12.55 4.51 19.38; H98 11.27 6.13 17.66; H99 9.97 4.99 17.29; H100 10.17 5.61 18.95; H101 13.16 5.38 19.07; H102 13.23 3.69 19.60; H103 12.03 4.78 20.31; C104 8.06 2.76 17.18; N105 8.75 1.89 18.12; C106 7.79 1.36 19.09; H107 8.76 3.18 16.45; H108 7.55 3.60 17.69; H109 7.29 2.21 16.62; H110 8.30 0.73 19.82; H111 7.29 2.18 19.64; H112 7.02 0.77 18.59; C113 9.36 3.66 20.87; N114 10.27 2.61 20.50; C115 10.89 2.02 21.66; H116 8.84 4.06 19.99; H117 8.59 3.30 21.57; H118 9.87 4.51 21.36; H119 11.55 1.20 21.38; H120 11.48 2.76 22.23; H121 10.13 1.62 22.35", "the path's end": "Si56 11.39 2.20 15.04; O83 11.03 2.60 16.56; H84 12.38 4.15 17.64; Ti85 10.58 2.36 18.44; C86 12.97 0.90 18.98; N87 11.54 0.79 18.85; C88 11.02 -0.51 19.20; H89 13.29 0.83 20.04; H90 13.49 0.12 18.42; H91 13.32 1.86 18.59; H92 11.48 -1.30 18.57; H93 9.94 -0.55 19.05; H94 11.24 -0.77 20.25; C95 10.84 5.39 17.93; N96 11.72 4.30 18.40; C97 12.47 4.71 19.59; H98 11.42 6.29 17.71; H99 10.34 5.07 17.01; H100 10.09 5.61 18.69; H101 13.10 5.58 19.37; H102 13.11 3.89 19.92; H103 11.78 4.95 20.39; C104 8.03 2.74 16.94; N105 8.70 1.98 17.99; C106 7.72 1.53 18.97; H107 8.75 3.13 16.23; H108 7.45 3.58 17.36; H109 7.31 2.11 16.40; H110 8.20 0.99 19.78; H111 7.15 2.37 19.40; H112 6.99 0.86 18.49; C113 9.17 3.85 20.61; N114 10.13 2.81 20.30; C115 10.74 2.33 21.51; H116 8.64 4.18 19.70; H117 8.40 3.49 21.32; H118 9.63 4.74 21.07; H119 11.46 1.54 21.29; H120 11.27 3.13 22.06; H121 9.99 1.92 22.21"}, "run_times": ["search for the step's paths with the learned potential PET-MAD and D3(BJ) (121 atoms): 6,451 s on 16 vCPUs (AMD EPYC).", "first guesses at the step's saddles with the learned potential PET-MAD and D3(BJ) (121 atoms): 735 s on 16 vCPUs (AMD EPYC).", "searches for saddles and their ends with a learned potential, and not DFT, 3 runs (121 atoms): 19 to 111 s each on one shared H100.", "relaxations with a learned potential, and not DFT, 2 runs (111 to 121 atoms): 25 to 79 s each on one shared H100.", "checks of the proposed structures with the learned potential PET-MAD and D3(BJ), 2 runs (121 atoms): 75 to 538 s each on 8 vCPUs (AMD EPYC).", "search for the lowest product with the learned potential PET-MAD and D3(BJ) (121 atoms): 940 s on 16 vCPUs (AMD EPYC).", "single points of a molecule or a capped cluster in HSE06-D3(BJ), ωB97M-V, r²SCAN+rVV10, in a triple-zeta basis, in PySCF, 2 runs (6 to 10 atoms): 25 to 35 s each on 8 vCPUs (AMD EPYC, Intel Xeon).", "single points of a molecule or a capped cluster in HSE06-D3(BJ), ωB97M-V, r²SCAN+rVV10, in a triple-zeta basis, in PySCF, 5 runs (33 to 43 atoms): 325 to 660 s each on 16 vCPUs (AMD EPYC, Intel Xeon)."]}